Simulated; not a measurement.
{"formula": "CsRb2Bi2Br9", "space_group": "P-3m1", "property": "band gap", "method": {"name": "HSE06, without phonons or spin–orbit coupling, but for the values that name the coupling", "program": "dft", "known_error": "In our tests on 56 compounds of Tl, Pb or Bi, HSE06 without spin–orbit coupling missed the measured gap by 0.5 eV on average, and was usually too wide."}, "notes": ["HSE06's band edges were sought on its k-mesh, at points where the ground state's bands lie at or near their edges, and where its own levels pointed to a narrower gap. So a place that symmetry doesn't fix is usually taken from those bands, and is only rough.", "The change that spin–orbit coupling makes to the gap is from HSE06 made self-consistent with it.", "In our tests on 16 gaps under 4 eV, HSE06 with the coupling was 0.2 eV narrower than measured on average, and it can be 1 eV narrower in an ionic crystal.", "Coordinates of k are in the reciprocal axes of the conventional cell."], "structure": {"cell": {"a": 7.851, "c": 9.748}, "sites": [["Cs", "1a", 0, 0, 0], ["Rb", "2d", "1/3", "2/3", 0.3436], ["Bi", "2d", "1/3", "2/3", 0.806], ["Br", "3e", 0.5, 0, 0], ["Br", "6i", 0.1637, 0.8363, 0.6562]], "relaxed_in": "r²SCAN+rVV10", "starting_structure": "a calculated one, made by putting other elements into a structure from the Materials Project or the Crystallography Open Database and relaxing it with the learned potential PET-OMat"}, "values": {"band_gap_eV": 3.1, "gap_type": "indirect, but nearly direct", "valence_top_at": "near k = (0.09, 0.09, 0)", "conduction_bottom_at": "Γ", "least_direct_gap_eV": 3.11, "least_direct_gap_at": "Γ", "band_gap_with_spin_orbit_eV": 2.19, "gap_type_with_spin_orbit": "indirect", "least_direct_gap_with_spin_orbit_eV": 2.37}, "ground_state": {"method": "r²SCAN+rVV10", "program": "dft", "energy_above_hull_meV_per_atom": 18, "band_gap_eV": 2.74, "band_gap_with_spin_orbit_eV": 1.87, "magnetic_order": "none"}, "notes_on_the_results": {"notes": ["At their nearest, the two edges' k-points lie 0.14 Å⁻¹ apart.", "The remaining notes are on the crystal's structure and ground state.", "The crystal's relaxation began in space group P321 with 14 atoms in the primitive cell, and ended within 0.03 Å of the higher symmetry of space group P-3m1."]}, "run_times": {"this_property": ["HSE06 single point with band energies, 2 runs (14 atoms): 31 s (9 k-points, bands at 2 k-points) and 45 s (18 k-points, bands at 4 k-points) on 16 vCPUs.", "HSE06+SOC single point with band energies (14 atoms, 9 k-points, bands at 2 k-points): 2.8 min on 32 vCPUs (Intel Xeon).", "Together these used 1.8 vCPU-hours."]}}